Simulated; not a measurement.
{"formula": "Fe2AuAl3", "space_group": "P4/mmm", "property": "altermagnetism and spin splitting", "method": {"name": "r²SCAN", "program": "dft", "known_error": "Its classing of a given order agreed with a second analysis for all 137 antiferromagnets in our tests, so it is as sure as the calculated order and structure."}, "notes": ["The values leave out spin–orbit coupling.", "The remaining notes are on the crystal's structure and ground state.", "r²SCAN puts the magnetic metals Cr, Fe and Co too low in energy beside many of their compounds, so one that has been made can seem unstable, most of all where that element is among its competing phases.", "r²SCAN can give a metal moments that are too large, or that the real one lacks, and can choose the wrong order."], "structure": {"cell": {"a": 2.972, "c": 9.06}, "sites": [["Fe", "2g", 0, 0, 0.34], ["Au", "1a", 0, 0, 0], ["Al", "1d", 0.5, 0.5, 0.5], ["Al", "2h", 0.5, 0.5, 0.1982]], "relaxed_in": "r²SCAN", "starting_structure": "a calculated one from the Alexandria database"}, "values": {"is_altermagnet": false, "largest_spin_moment_within_a_sphere_μB": 1.65}, "ground_state": {"method": "r²SCAN", "program": "dft", "energy_above_hull_meV_per_atom": 119, "magnetic_order": "antiferromagnetic"}, "notes_on_the_results": {"notes": ["In the calculated order, spins are parallel out to 2.90 Å, and opposed in all of the Fe–Fe pairs at 2.97 Å and in all at 4.15 Å. The real crystal's pattern can be another.", "It isn't an altermagnet, since a translation takes one spin's atoms to the other's, which makes the two spins' bands the same at every k-point. None of the orders that were searched is one."]}}